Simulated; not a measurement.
{"formula": "La4Mg7Ge6", "space_group": "C2/m", "property": "relaxed structure and formation energy", "method": {"name": "r²SCAN", "program": "dft", "known_error": "On alloys and other crystals with few anions or none in our tests, it missed measured formation enthalpies by 0.05 eV per atom and volumes by 1.5% on average. Its competing phases and elements may have used one too. Put on one zero, their energies agreed within 0.13 meV per atom in nine of ten, but about one magnetic run in fifty ended in another state."}, "notes": ["A learned potential took the relaxation's first steps, and DFT finished it. No distortion of lower symmetry was looked for, except any that an order of spins or orbitals brings, so the crystal may be unstable against one.", "The hull is built from a list of measured and predicted phases of these elements, in the same method. Most of those were relaxed by a learned potential and then loosely by DFT, which in a few left the potential's cell as it was.", "The states at the Fermi level are averaged over about 0.1 eV.", "A label such as La1 counts that element's sites, in the structure's order.", "The formation energy is relative to double hcp La, hcp Mg and diamond Ge.", "Our list of phases has no other structure of this formula, so none was compared."], "caution": "Some of these results are doubtful; see the notes after them.", "values": {"formation_energy_eV_per_atom": -0.665, "energy_above_hull_meV_per_atom": 0, "cohesive_energy_eV_per_atom": 3.66, "band_gap_eV": 0.0, "states_at_fermi_level_per_eV_per_atom": 0.29, "unenhanced_sommerfeld_coefficient_mJ_per_K2_per_mol_of_atoms": 0.69, "density_g_per_cm3": 4.76, "volume_Å3_per_atom": 23.85, "magnetic_order": "ferromagnetic", "kind_of_order_is_decided_in_this_method": false, "net_moment_μB_per_formula_unit": 0.99, "dimensions_of_bonding": 3, "is_polar": false, "nearest_neighbours_Å": {"Mg–Ge": 2.62, "La–Ge": 3.15}, "neighbours": {"La1": "6 Ge at 3.16 to 3.37 Å and 8 Mg at 3.58 to 3.78 Å", "La2": "5 Ge (2 at 3.15 and 3 at 3.25 Å), 7 Mg at 3.37 to 3.55 Å and 2 La at 3.84 Å [1 more Ge at 3.90 Å]", "Mg1": "4 Ge at 2.93 Å, 4 Mg at 3.04 Å and 4 La (2 at 3.41 and 2 at 3.66 Å)", "Mg2": "4 Ge (2 at 2.62, 1 at 2.85 and 1 at 2.93 Å), 2 Mg at 3.28 Å and 3 La (2 at 3.37 and 1 at 3.58 Å)", "Mg3": "4 Ge (3 at 2.77 and 1 at 2.83 Å), 3 Mg (2 at 3.04 and 1 at 3.08 Å) and 3 La (1 at 3.54 and 2 at 3.55 Å)", "Mg4": "4 Ge (1 at 2.70, 1 at 2.84 and 2 at 2.89 Å), 4 Mg (1 at 3.00, 1 at 3.08 and 2 at 3.28 Å) and 3 La (1 at 3.46 and 2 at 3.75 Å)", "Ge1 and Ge3": "5 Mg at 2.77 to 2.93 Å and 4 La at 3.15 to 3.37 Å", "Ge2": "4 Mg (2 at 2.62, 1 at 2.70 and 1 at 2.84 Å) and 3 La (2 at 3.16 and 1 at 3.19 Å)"}, "shortest_distances_of_other_pairs_Å": {"Ge–Ge": 3.81}, "lowest_mixture_of_other_formulas": [{"formula": "La4Mg5Ge6", "space_group": "Cmc2_1", "share_of_atoms": 0.882, "formation_energy_eV_per_atom": -0.749}, {"formula": "Mg", "share_of_atoms": 0.118}], "energy_above_that_mixture_meV_per_atom": -4}, "measured": ["Measured at an unlisted temperature: a = 16.878 Å, b = 4.470 Å, c = 12.660 Å and β = 122.25° (Solokha et al., Inorganic Chemistry, 2011; COD 4327757). The relaxed volume is 0.4% larger. In the measured cell, the relaxed fractional coordinates put every atom within 0.03 Å of its measured place.", "Measured: volume 23.76 Å³/atom (296 K, diffraction)."], "structure": {"cell": {"a": 16.903, "b": 4.467, "c": 12.682, "beta": 122.14}, "sites": [["La", "4i", 0.1304, 0, 0.3408], ["La", "4i", 0.2334, 0, 0.1101], ["Mg", "2a", 0, 0, 0], ["Mg", "4i", 0.1877, 0, 0.6559], ["Mg", "4i", 0.4412, 0, 0.1063], ["Mg", "4i", 0.4615, 0, 0.3627], ["Ge", "4i", 0.1043, 0, 0.8074], ["Ge", "4i", 0.352, 0, 0.4713], ["Ge", "4i", 0.3798, 0, 0.8504]], "relaxed_in": "r²SCAN", "before_relaxation": {"source": "a measured one from the Crystallography Open Database", "space_group": "C2/m", "cell": {"a": 16.878, "b": 4.47, "c": 12.66, "beta": 122.25}, "sites": [["La", "4i", 0.13, 0, 0.3403], ["La", "4i", 0.2337, 0, 0.1125], ["Mg", "2a", 0, 0, 0], ["Mg", "4i", 0.1887, 0, 0.6546], ["Mg", "4i", 0.4397, 0, 0.1053], ["Mg", "4i", 0.4617, 0, 0.3626], ["Ge", "4i", 0.106, 0, 0.8096], ["Ge", "4i", 0.3513, 0, 0.4718], ["Ge", "4i", 0.3806, 0, 0.8504]]}}, "notes_on_the_results": {"notes": ["The relaxed crystal is itself among the listed phases, and the Materials Project or the COD lists a sample in its space group.", "The magnetic order is undecided, since a rougher run with opposed spins, which are slight within the atomic spheres, ended near or below parallel spins and wasn't followed up. DFT often gives a metal weak moments that the real one lacks, so this one's may not be real.", "It has no gap, as the valence and conduction bands overlap, by at least 0.68 eV."]}, "run_times": {"relaxation_and_ground_state": ["r²SCAN single point (17 atoms, 30 k-points, spin-polarised): 30 s on 4 vCPUs (AMD EPYC).", "r²SCAN single point, 14 runs: from 8 s (17 atoms, 108 k-points, light settings) to 86 s (17 atoms, 108 k-points, spin-polarised, light settings) on 16 vCPUs (AMD EPYC), summing to 6.7 min.", "r²SCAN relaxation, 2 runs (17 atoms, 108 k-points): 19 s (4 steps) and 46 s (spin-polarised, 5 steps) on 16 vCPUs (AMD EPYC).", "r²SCAN single point with band energies, 3 runs (17 atoms, 240 k-points, spin-polarised): from 58 s (bands at 15 k-points) to 75 s (bands at 168 k-points) on 16 vCPUs (AMD EPYC), summing to 3.2 min.", "Together these used 3.0 vCPU-hours."]}}